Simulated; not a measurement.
{"formula": "C10H32CuN2O14P4", "space_group": "P-1", "property": "magnetic ground state among collinear orders", "method": {"name": "r²SCAN+rVV10", "program": "dft", "known_error": "On insulators without a U in our tests, it told rightly whether a magnet has a net moment or is an antiferromagnet in 124 of 135, missed measured ordered moments by 0.4 μB on average, and gave an order to 9 of 22 that really have none. Its competing phases and elements may have used any of our builds. Put on one zero, their energies agreed within 0.13 meV per atom in nine of ten, but about one magnetic run in fifty ended in another state."}, "notes": ["The moments are spins alone, and a site's is that within a sphere whose radius is about 0.4 of its atom's shortest bond.", "A label such as O1 counts that element's sites, in the structure's order.", "r²SCAN binds monovalent Cu in oxides too weakly against divalent Cu and the metal, by about 0.1 eV for each Cu atom in our test against measurement. So it makes Cu₂O unstable against CuO and Cu, though the real one is stable.", "Without a U, the gap in r²SCAN+rVV10 of a compound with moments on an open d shell can be several times too narrow."], "caution": "Some of these results are doubtful; see the notes after them.", "structure": {"cell": {"a": 5.522, "b": 9.95, "c": 10.487, "alpha": 67.74, "beta": 85.84, "gamma": 87.91}, "sites": [["N", "2i", 0.4609, 0.1561, 0.1745], ["H", "2i", 0.0094, 0.3607, 0.4876], ["H", "2i", 0.0088, 0.3554, 0.2607], ["H", "2i", 0.1847, 0.9205, 0.4772], ["H", "2i", 0.2306, 0.5172, 0.9501], ["H", "2i", 0.2314, 0.4898, 0.3974], ["H", "2i", 0.2659, 0.4215, 0.6505], ["H", "2i", 0.2621, 0.1654, 0.4574], ["H", "2i", 0.2821, 0.2364, 0.6748], ["H", "2i", 0.293, 0.4232, 0.1811], ["H", "2i", 0.3287, 0.8344, 0.2142], ["H", "2i", 0.4246, 0.7664, 0.8966], ["H", "2i", 0.4561, 0.8755, 0.733], ["H", "2i", 0.4628, 0.0655, 0.1478], ["H", "2i", 0.5032, 0.285, 0.3812], ["H", "2i", 0.4496, 0.1441, 0.8909], ["H", "2i", 0.523, 0.3537, 0.5824], ["Cu", "1a", 0, 0, 0], ["C", "2i", 0.1998, 0.3251, 0.2518], ["C", "2i", 0.2073, 0.2111, 0.1862], ["C", "2i", 0.206, 0.3763, 0.4672], ["C", "2i", 0.3048, 0.2786, 0.393], ["C", "2i", 0.3256, 0.3457, 0.6014], ["P", "2i", 0.0104, 0.0529, 0.2853], ["P", "2i", 0.1001, 0.2953, 0.0107], ["O", "2i", 0.0928, 0.9981, 0.8182], ["O", "2i", 0.151, 0.1884, 0.9399], ["O", "2i", 0.1589, 0.6573, 0.9752], ["O", "2i", 0.1824, 0.9032, 0.6284], ["O", "2i", 0.1868, 0.9327, 0.376], ["O", "2i", 0.2754, 0.4255, 0.9329], ["O", "2i", 0.3907, 0.8965, 0.1231]], "relaxed_in": "r²SCAN+rVV10", "starting_structure": "a measured one from the Crystallography Open Database"}, "values": {"magnetic_order": "ferromagnetic", "kind_of_order_is_decided_in_this_method": false, "net_moment_μB_per_formula_unit": 1.0, "magnetisation_T": 0.022, "site_moments_μB": {"Cu": 0.74, "O1": 0.05, "O2": 0.05}}, "ground_state": {"method": "r²SCAN+rVV10", "program": "dft", "energy_above_hull_meV_per_atom": 82}, "notes_on_the_results": {"notes": ["The lowest orders that were compared lie within 1 meV per magnetic atom of each other, so in this method the crystal would order only below about 10 K, if at all, unless other pairs of spins couple more strongly.", "The magnetic order is undecided, since the lowest states are too close to rank with confidence. One of them has opposed spins and no net moment, and the values are for another.", "This is the lowest state found from nine collinear starts. With the full k-points, and relaxed only where that promised a gain, the best other state, in which the share of Cu–Cu pairs that are opposed is all at 5.52 Å, none at 9.95 Å and none at 10.49 Å, lies within 0.1 meV per Cu of it."]}}